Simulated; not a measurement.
{"formula": "K2UTiSe4", "space_group": "P2/m", "property": "relaxed structure and formation energy", "method": {"name": "r²SCAN+rVV10", "program": "dft", "known_error": "On compounds of Pa to Cm in our tests, with or without rVV10, it missed over 50 measured formation enthalpies by 0.07 to 0.08 eV per atom and 147 volumes by 2.2% on average. Its competing phases and elements may have used any of our builds. Put on one zero, their energies agreed within 0.13 meV per atom in nine of ten, but about one magnetic run in fifty ended in another state."}, "notes": ["A learned potential took the relaxation's first steps, and DFT finished it. No distortion of lower symmetry was looked for, except any that an order of spins or orbitals brings, so the crystal may be unstable against one.", "The values with spin–orbit coupling rest on a further run, with no atom moved and the spins started along c. All the others leave it out. With Pa to Cm we haven't tested the coupling's effect on the formation energy against measurement, and it can differ much between functionals and between programs.", "The hull is built from a list of measured and predicted phases of these elements, in the same method. Most of those were relaxed by a learned potential and then loosely by DFT, which in a few left the potential's cell as it was.", "In our tests the cohesive energies of 22 transition metals missed by 0.4 eV per atom on average, and a compound carries its elements' errors in proportion.", "In our tests the cohesive energies of Th to Cm missed by up to 1 eV per atom.", "A label such as K1 counts that element's sites, in the structure's order.", "The formation energy is relative to bcc K, α-U, ω-Ti (lower in r²SCAN+rVV10 than its usual form) and trigonal Se.", "Our list of phases has no other structure of this formula, so none was compared.", "A partly filled 5f shell has several states in r²SCAN, and a calculation can end in one that is up to 0.1 eV per atom above the lowest, with another gap and another ranking of the magnetic orders.", "The moments on uranium are the spins alone, without the orbital moment, which opposes the spin and is usually as large or larger. The real moments on uranium, and their order, may be quite different, or they may vanish.", "Uranium has no stable isotope, so this crystal is radioactive.", "Its two gaps alone don't show whether spin–orbit coupling has inverted the bands.", "With spin–orbit coupling a gap in r²SCAN+rVV10 is usually too narrow, unless the bands are inverted, so it needn't be nearer the real one than the gap without.", "r²SCAN+rVV10 can choose the wrong magnetic order, or give one to a crystal that really has none."], "caution": "Some of these results are doubtful; see the notes after them.", "values": {"formation_energy_eV_per_atom": -1.528, "energy_above_hull_meV_per_atom": 14, "cohesive_energy_eV_per_atom": 4.47, "band_gap_eV": 0.23, "gap_is_direct": true, "least_direct_gap_eV": 0.23, "density_g_per_cm3": 5.23, "volume_Å3_per_atom": 26.96, "magnetic_order": "ferromagnetic", "kind_of_order_is_decided_in_this_method": false, "net_moment_μB_per_formula_unit": 4.0, "formation_energy_with_spin_orbit_eV_per_atom": -1.523, "band_gap_with_spin_orbit_eV": 0.12, "dimensions_of_bonding": 3, "is_polar": false, "nearest_neighbours_Å": {"Ti–Se": 2.74, "U–Se": 2.84, "K–Se": 3.18}, "neighbours": {"K1": "6 Se (2 at 3.27 and 4 at 3.32 Å) [KSe₆ octahedron, angles 76 to 104°]", "K2": "6 Se (4 at 3.18 and 2 at 3.21 Å) [KSe₆ octahedron, angles 74 to 106°]", "U": "6 Se (2 at 2.84 and 4 at 2.87 Å) [USe₆ octahedron, angles 86 to 94°]", "Ti": "6 Se at 2.74 Å [TiSe₆ octahedron, angles 83 to 97°]", "Se1": "1 Ti at 2.74 Å, 2 U at 2.87 Å and 3 K (2 at 3.18 and 1 at 3.27 Å)", "Se2": "2 Ti at 2.74 Å, 1 U at 2.84 Å and 3 K (1 at 3.21 and 2 at 3.32 Å)"}, "lowest_mixture_of_other_formulas": [{"formula": "KUSe2", "space_group": "R-3m", "share_of_atoms": 0.357, "formation_energy_eV_per_atom": -1.63, "structure_is_from": "Alexandria"}, {"formula": "KTi6Se8", "space_group": "P-3", "share_of_atoms": 0.268, "formation_energy_eV_per_atom": -1.417, "structure_is_from": "the Materials Project"}, {"formula": "K2USe3", "space_group": "C2/m", "share_of_atoms": 0.214, "formation_energy_eV_per_atom": -1.606, "structure_is_by_analogy": true}, {"formula": "K4TiSe4", "space_group": "C2/c", "share_of_atoms": 0.161, "formation_energy_eV_per_atom": -1.466, "structure_is_from": "our own calculations"}], "energy_above_that_mixture_meV_per_atom": 14}, "structure": {"cell": {"a": 6.928, "b": 4.109, "c": 7.945, "beta": 107.5}, "sites": [["K", "1a", 0, 0, 0], ["K", "1e", 0.5, 0.5, 0], ["U", "1f", 0, 0.5, 0.5], ["Ti", "1g", 0.5, 0, 0.5], ["Se", "2m", 0.2498, 0, 0.7096], ["Se", "2n", 0.2823, 0.5, 0.3043]], "relaxed_in": "r²SCAN+rVV10", "before_relaxation": {"source": "a calculated one from the Alexandria database", "space_group": "P2/m", "cell": {"a": 6.913, "b": 4.074, "c": 8.082, "beta": 106.96}, "sites": [["K", "1a", 0, 0, 0], ["K", "1e", 0.5, 0.5, 0], ["U", "1f", 0, 0.5, 0.5], ["Ti", "1g", 0.5, 0, 0.5], ["Se", "2m", 0.2508, 0, 0.7048], ["Se", "2n", 0.2822, 0.5, 0.3048]]}}, "notes_on_the_results": {"notes": ["Through its 6 Se, U shares edges with 2 U and 4 Ti. Through its 6 Se, Ti shares edges with 4 U and 2 Ti. That count leaves out K.", "The magnetic order is undecided, since an order that lay near or below parallel spins in rougher runs has no final run on this structure.", "The band gap is direct, at a point near k = (0.29, 0, −0.29). Both edges of the gap belong to the majority spin. The valence bands are as high at the zone-boundary point k = (0.5, 0, −0.5), to within 0.01 eV. r²SCAN puts the filled 5f levels of uranium too high and the empty ones too low, so the real gap may be much wider than r²SCAN's. Here k is in the reciprocal axes of the conventional cell."]}, "run_times": {"relaxation_and_ground_state": ["The learned potential PET-OMat, first guess at the structure, which DFT may not use (8 atoms): 9 s on 4 vCPUs (AMD EPYC).", "r²SCAN+rVV10 single point, 9 runs (8 atoms, spin-polarised): from 56 s (60 k-points, light settings) to 97 s (48 k-points) on 4 vCPUs (Intel Xeon), summing to 11 min.", "r²SCAN+rVV10 single point, 8 runs (spin-polarised): from 53 s (32 atoms, 18 k-points, light settings) to 12 min (16 atoms, 96 k-points) on 16 vCPUs (Intel Xeon), summing to 29 min.", "r²SCAN+rVV10 relaxation, 4 runs (spin-polarised): from 2.2 min (8 atoms, 96 k-points, 6 steps) to 22 min (16 atoms, 48 k-points, 6 steps) on 16 vCPUs (Intel Xeon), summing to 40 min.", "r²SCAN+rVV10 relaxation, 3 runs (32 atoms, spin-polarised): from 54 min to 80 min (both of those: 24 k-points, 6 steps) on 32 vCPUs (Intel Xeon), summing to 3.4 h.", "r²SCAN+rVV10 single point, 2 runs (8 atoms, 54 k-points, light settings): 11 s and 25 s (spin-polarised) on 4 vCPUs (Intel Xeon).", "r²SCAN+rVV10 single point, 13 runs (spin-polarised): from 15 s (16 atoms, 36 k-points, light settings) to 1.9 min (32 atoms, 72 k-points) on 16 vCPUs (Intel Xeon), summing to 8.7 min.", "r²SCAN+rVV10 relaxation, with its SCF unconverged, 3 runs (32 atoms, spin-polarised): from 7.5 min (24 k-points) to 60 min (72 k-points) on 16 vCPUs (Intel Xeon), summing to 81 min.", "r²SCAN+rVV10 single point with band energies, 3 runs (8 atoms, spin-polarised): from 24 s (54 k-points, bands at 18 k-points) to 51 s (200 k-points, bands at 77 k-points) on 16 vCPUs (Intel Xeon), summing to 2.0 min.", "r²SCAN+rVV10+SOC single point with band energies, 2 runs (8 atoms, 54 k-points): 30 s (bands at 18 k-points) and 99 s (with a search for the band edges over many further k-points) on 16 vCPUs.", "Together these used 152 vCPU-hours."]}}